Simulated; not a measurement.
{"formula": "Sn6As2Se3S", "space_group": "C2/m", "property": "band gap", "method": {"name": "HSE06, without phonons or spin–orbit coupling, but for the values that name the coupling", "program": "dft", "known_error": "In our tests HSE06 closed several narrow gaps, of up to 0.3 eV, and an optical one of 0.75 eV. A zero can also be false where the real crystal has a lower symmetry."}, "notes": ["The calculation keeps the crystal's symmetry, so it could miss a gap that needs orbitals or charges to order, or atoms to pair."], "structure": {"cell": {"a": 18.163, "b": 4.114, "c": 8.286, "beta": 103.9}, "sites": [["Sn", "4i", 0.1662, 0, 0.5911], ["Sn", "4i", 0.1708, 0, 0.0744], ["Sn", "4i", 0.4969, 0, 0.2549], ["As", "4i", 0.3347, 0, 0.167], ["Se", "2a", 0, 0, 0], ["Se", "4i", 0.3309, 0, 0.665], ["S", "2c", 0, 0, 0.5]], "relaxed_in": "r²SCAN+rVV10", "starting_structure": "a calculated one from the Alexandria database"}, "values": {"band_gap_eV": 0.0, "band_gap_with_spin_orbit_eV": 0.0}, "ground_state": {"method": "r²SCAN+rVV10", "program": "dft", "energy_above_hull_meV_per_atom": 66, "band_gap_eV": 0.0, "band_gap_with_spin_orbit_eV": 0.0, "magnetic_order": "none"}, "notes_on_the_results": {"notes": ["When HSE06 is made self-consistent with spin–orbit coupling, there is still no gap."]}, "run_times": {"this_property": ["HSE06 single point with band energies (12 atoms, 80 k-points, bands at 12 k-points): 71 s on 32 vCPUs (Intel Xeon).", "r²SCAN+SOC single point with band energies (12 atoms, 96 k-points, with a search for the band edges over many further k-points): 90 s on 16 vCPUs (Intel Xeon).", "HSE06+SOC single point with band energies (12 atoms, 80 k-points, bands at 4 k-points): 13 min on 16 vCPUs (Intel Xeon).", "r²SCAN single point (12 atoms, 36 k-points): 13 s on 4 vCPUs (Intel Xeon).", "r²SCAN single point (12 atoms, 288 k-points): 7 s on 16 vCPUs (AMD EPYC).", "r²SCAN single point with band energies (12 atoms, 160 k-points, bands at 225 k-points): 34 s on 16 vCPUs (Intel Xeon).", "Together these used 4.8 vCPU-hours."]}}